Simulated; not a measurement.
{"formula": "CuHg2AlTe4", "space_group": "Pmn2_1", "property": "point defect", "of": {"defect": "Gd on Hg's site"}, "method": {"name": "HSE06 supercell at one k-point, with the atoms held where r²SCAN+rVV10 left them after a search in PBEsol, and corrected for its size, with the 4f electrons of Gd held in the core, as many as Gd³⁺ has", "program": "VASP 6.6.1, with our DFT code for the band gap and the permittivities, our DFT code for the step to the valence-band top, and pydefect 0.10.1 for the correction", "known_error": "This sort of defect wasn't checked systematically, but donors' levels deeper than 0.1 eV were 0.3 eV from measured ones on average, and anion vacancies' 0.5 eV; any level at which the 4f shell of Gd gains or loses an electron is missing, and so is any charge that needs one. Any check of this hybrid's levels against measurement, here or in the notes, used r²SCAN's step from the supercell's highest filled level to the valence-band top. None was repeated with the hybrid's own step, which is used here. That step is calculated in our DFT code, and is taken to be the same in VASP. At its one k-point the perfect supercell has relaxed to a structure that differs by 0.06 Å (root mean square) from the crystal's own cell. The band edges are that cell's, and the supercell's may differ, so the levels' places in the gap are less sure."}, "notes": ["Charges from +1 to −1 were calculated, in a supercell of 48 atoms whose images lie 10.6 Å apart. There, at one mean-value k-point, away from Γ, VASP relaxed twelve defect structures with PBEsol, and then, with r²SCAN+rVV10, the best at each charge that the defect held. A relaxation stops, often at its first step in the second functional, once it is predicted to gain under 4 meV more in the first or 8 meV in the second, and that gain is counted. One that runs out of steps may have up to 50 meV left. The size correction (after Kumagai and Oba) uses a static permittivity of 13.6 to 15.5 by axis, from our DFT code's perturbation theory with r²SCAN. That functional gives this crystal a direct gap of only 0.54 eV, so the permittivity is a rough one, from a coarse k-mesh that avoids the points of high symmetry.", "The 4f electrons of Gd are held in the core, so any band edge, level or trapping that they would bring is left out.", "This Gd has its usual valence at a charge of +1, so at −1 the last electrons may be trapped on the host's atoms beside it. Only the nearest neighbours are listed, so longer bonds may be left out.", "The remaining notes are on the crystal's structure and ground state.", "The ground state's two gaps alone don't show whether spin–orbit coupling has inverted the bands.", "r²SCAN+rVV10 puts Cu's and Ag's filled d levels too high, so such a compound's gap is typically 0.6 to 1.1 eV too narrow, and can close.", "With spin–orbit coupling a gap in r²SCAN+rVV10 is usually too narrow, unless the bands are inverted, so it needn't be nearer the real one than the gap without."], "structure": {"cell": {"a": 8.758, "b": 7.67, "c": 7.291}, "sites": [["Cu", "2a", 0, 0.1577, 0], ["Hg", "4b", 0.2475, 0.3282, 0.4918], ["Al", "2a", 0, 0.8324, 0.4999], ["Te", "2a", 0, 0.1446, 0.6475], ["Te", "2a", 0, 0.8524, 0.1398], ["Te", "4b", 0.244, 0.3191, 0.1053]], "relaxed_in": "r²SCAN+rVV10", "starting_structure": "a calculated one from the Alexandria database"}, "values": {"host_band_gap_eV": 1.01, "stable_charges": [1, -1], "transition_levels": [{"charges": "+1/-1", "above_valence_band_eV": 0.89, "below_conduction_band_eV": 0.12}]}, "ground_state": {"method": "r²SCAN+rVV10", "program": "our DFT code", "energy_above_hull_meV_per_atom": 7, "magnetic_order": "none"}, "notes_on_the_results": {"notes": ["VASP then ran HSE06 on three of the defect's structures and on the perfect cell, with the atoms held. Those are the states that were stable in r²SCAN or might become so, and the hybrid hasn't tested any other charge. The valence-band top is the perfect cell's highest level, moved by HSE06's own step from its k-point to the true top, and the gap of 1.0 eV is HSE06's by our DFT code. These values leave out spin–orbit coupling, which narrows the ground state's gap by 0.19 eV. The step from the perfect cell's highest filled level to the valence-band top is 0.23 eV, by two HSE06 runs in our DFT code on r²SCAN+rVV10's structures: the perfect supercell at its one k-point, and the crystal's own cell on a k-mesh. Having only one k-point shifts that level, usually downwards through the exact exchange, and counting the step from it cancels that error.", "As the Fermi level rises through the gap, the defect's charge goes from +1 to −1. (+1/−1) lies 0.89 eV above the valence-band top and 0.12 eV below the conduction-band bottom. It takes more than one electron at once (negative U), and there the charge 0 lies 0.12 eV higher by a hydrogen-like estimate.", "Counting from the valence-band top, the study from r²SCAN+rVV10's energies, in the same gap, has (+1/−1) at 0.76 eV. That study's figures are by VASP, with Gd's 4f electrons in the core.", "At a charge of +1, it has 4 Te at 2.94 to 2.97 Å, where Hg had 4 Te at 2.82 Å. At a charge of −1, it has 4 Te at 2.95 to 3.17 Å and 1 Hg at 2.96 Å, where Hg had 4 Te at 2.82 Å, and lies 0.7 Å off the site, and one Hg atom has moved 1.8 Å towards the defect's site."]}, "run_times": {"this_property": ["Our DFT code, r²SCAN single point, 2 runs (16 atoms): 10 s (24 k-points) and 51 s (96 k-points) on 4 vCPUs.", "Our DFT code, r²SCAN single point with band energies, 2 runs (16 atoms): 12 s (54 k-points, bands at 4 k-points) and 19 s (48 k-points, bands at 74 k-points) on 16 vCPUs (Intel Xeon).", "Our DFT code, r²SCAN single point with band energies (16 atoms, 48 k-points, bands at 4 k-points): 52 s on 4 vCPUs (Intel Xeon Platinum 8488C).", "Our DFT code, HSE06 single point with band energies (16 atoms, 36 k-points, bands at 1 k-point): 3.7 min on 32 vCPUs (Intel Xeon).", "Our DFT code, HSE06 single point (16 atoms, 36 k-points): 1.9 min on 32 vCPUs (Intel Xeon).", "Our DFT code, r²SCAN DFPT permittivity and Born charges with their ground state (16 atoms, 3×3×3 k-mesh): 8.8 min on 16 vCPUs (AMD EPYC).", "Our DFT code, r²SCAN DFPT Γ-point phonons with their ground state (16 atoms, 3×3×3 k-mesh): 1.7 h on 16 vCPUs (AMD EPYC).", "pydefect, finite-size charge corrections, 13 runs: 2 to 3 s each on 4 vCPUs, summing to 29 s.", "Our DFT code, HSE06 single point of the perfect supercell for the step to the valence-band top (48 atoms, 1 k-point): 24 s on 16 vCPUs (Intel Xeon).", "Our DFT code, HSE06 single point with band edges for the step to the valence-band top (16 atoms, 48 k-points): 45 s on 16 vCPUs (Intel Xeon).", "Its runs, timed or not, include those on the perfect crystal, and the semilocal search for the defect's structures."]}}